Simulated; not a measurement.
{"film": "amorphous Ga–Zn oxide (Ga:Zn = 2:1)", "defect": "one added F", "series": "Added F atoms in amorphous Ga–Zn oxide (Ga:Zn = 2:1), from site to site", "method": "Plane-wave PAW DFT in our DFT code, at the one k-point (¼, ¼, ¼) and at the film's own fixed lattice. r²SCAN found the structures, with the middle of a smooth cutoff at 330 eV in the searches and then at 540 eV. HSE06, DD-PBE0 and HISS are single points at those structures, at 510 eV. DD-PBE0 has 1/ε∞ = 0.313 of exact exchange, by the film's calculated ε∞, and HISS is a double range-separated hybrid. An even number of electrons was relaxed without spin, and then tested for a lower magnetic state in r²SCAN, but not in the hybrids. \"HSE06, relaxed\" is no single point, but has each structure converged again in HSE06. At each charge DFT relaxed starting structures about the site. Where a first round of those gave a form of the wanted sort, with an even number of electrons, a learned potential proposed more. The lowest form of that sort was taken, which needn't be the lowest in the cell. Where hops were searched, it then settled, step by step, into any lower minimum that it reaches with its charge kept, either over less than 0.2 eV or, if that minimum is no hop away, by a way no higher than its lowest hop. The film wasn't annealed about it. Only the ion F⁻ was searched, between the film's atoms or in the place of an O that it pushes out. The first starts lay within about 3.5 Å of the chosen O, and were followed wherever they relaxed to. A formation energy has the Fermi level at the same method's conduction edge, counts F from ½F₂ at rest, and has Kumagai and Oba's correction for a charge's images. The edges are from a 2×2×2 mesh through Γ. Electrons that spread over more than a quarter of the atoms are the band's, and give no value. Atoms' charges and spins, lengths and harmonic wavenumbers are r²SCAN's, the last with all but the defect's own atoms held. A free energy adds the ideal gases, those atoms' modes and an O₂'s spin states, less the chosen O's three modes for each O of the film that those atoms include or replace, and no other change in the film's vibrations or edges. To see whether the glass itself had relaxed, each of r²SCAN's forms was undone and relaxed, which can miss a gain. A form one hop away wasn't, and may include one. It's the end of a hop that was recorded, and others may end lower. In, Ga and Zn count as bonded to O, F or N within 2.65, 2.35 and 2.5 Å, and to Cl within 0.35 more. Two anions are bonded within 2.1 Å, or 2.3 with Cl. A metal's count of O leaves out an added O₂. Its bond to O is broken or made if it passes that length by 0.15 Å on both sides. Coordinates are in Å from the middle of the defect's anions, or from the O that has most of a lone hole, as are a form's distances to the chosen site and to other forms. The film's change leaves out any atom that is added or taken out, with its bonds.", "film's_making": "The film is modelled by 8 cubic, periodic and stoichiometric cells of 168 atoms, with no surface and no hydrogen of their own. A learned potential cooled each from a melt, at 10 K/ps from 1,900 to 700 K, at no pressure. r²SCAN relaxed the cells to zero pressure, though a cube keeps a shear stress of about 1 GPa, and aged them: it put a vacancy (neutral, and +2) or a proton at each O, or a hydride beside each metal atom, relaxed, undid that and relaxed again, and kept any form that was over 0.04 eV lower with no O–O or metal–metal bond. A wider search can still find lower ones. A sputtered or ALD film isn't made so, and its structure may differ.", "known_errors": "At 30 sites of ten such defects in three compositions, r²SCAN's search was repeated with up to twice the starts and other random shakes. Of their 55 forms, 51 kept their energy within 0.05 eV. The other four differed by 0.3 to 0.5 eV (20 to 35% of r²SCAN's mean gap), two each way, so a search can miss a lower form. In cells four times as large, relaxed again in r²SCAN at the lower cutoff and with no new search, 55 formation energies moved by 0.13 eV, and 39 levels by 0.12 (root mean squares; both about 9% of that gap). Those of charged added O, of two holes and of two trapped electrons moved by up to 0.5. At the same structures, 16 r²SCAN levels differed in VASP by 0.04 eV, and 47 formation energies by 0.08 (root mean squares; 3 and 6% of that gap).", "lab_check": "No energy or level of this defect in an amorphous film was compared with a measurement, so those and their trends with composition are unchecked. In crystals, the enthalpies of making ZnF₂ and GaF₃ from their metals' oxides and F₂, with O₂ given off, were compared with measured ones, at 298 K and with r²SCAN's harmonic modes. HSE06's were 2.5% off (0.05 eV for each F; a root mean square), within our bar of 0.2 eV, r²SCAN's and DD-PBE0's 3%, and HISS's 6%. HSE06's gap of amorphous InGaZnO₄ is 21% under measured ones, and DD-PBE0's and HISS's are 8 to 9% over.", "cell": {"atoms": "Ga48 Zn24 O96", "side_Å": 12.84, "film's_density_g/cm³": 5.08}, "site": "cell 6, site 79, an O that was chosen at random, apart from its cell's others", "cell's_gap_eV": {"r²SCAN": 2.04, "HSE06": 3.28, "DD-PBE0": 4.63, "HISS": 4.24, "HSE06, relaxed": 3.31}, "calculated_static_permittivity_in_the_correction": 10.4, "charges": [{"charge": "−1", "starting_structures": "45", "it_is": "a fluoride ion", "its_anions": [{"atom": "F", "its_metals_(and_how_many_O_each_has)": "Ga at 2.05 Å (4 O), Ga at 2.05 Å (4 O)", "Bader_charge_e": -0.81}], "from_the_chosen_site_Å": 2.75, "film's_change": {"furthest_move": "O by 0.47 Å"}, "atoms_within_3.5_Å_xyz": "F 0.00 0.00 0.00; Ga 0.09 0.54 -1.98; Ga 0.14 0.85 1.87; O -0.26 -1.31 -2.05; O -1.24 1.82 1.16; Ga 2.54 0.14 -0.05; O 1.85 1.10 -1.48; O 1.95 0.84 1.56; Zn -1.69 -1.93 -0.91; O -0.04 -0.90 2.58; Ga -2.67 0.87 0.56; O 2.37 -1.62 0.46; O -2.83 -0.33 -0.82; O -1.09 2.00 -2.04; Ga 1.53 -1.86 2.18; O -1.69 -2.93 0.73", "its_own_atoms'_wavenumbers_cm⁻¹": [400, 247, 229], "formation_energy_eV": {"r²SCAN": -3.38, "HSE06": -3.41, "DD-PBE0": -4.06, "HISS": -4.05, "HSE06, relaxed": -3.43}, "of_which_the_images'_correction_in_r²SCAN_eV": 0.14, "to_add_for_a_free_energy_eV": {"against": "1 bar of F₂", "100 °C": 0.33, "250 °C": 0.45}}], "note_on_the_runs": "A run of rough relaxations has up to four, with the time of all and the steps of the longest.", "run_times": ["rough r²SCAN relaxations of a search, in our DFT code, 14 runs (168 to 169 atoms): 79 to 1,001 s each on 4 vCPUs (AMD EPYC, Intel Xeon).", "relaxations with a learned potential, and not DFT (169 atoms): 5 s on one shared H100.", "r²SCAN relaxation and single point, in our DFT code, 2 runs (168 to 169 atoms): 194 to 210 s each on 8 vCPUs (AMD EPYC, Intel Xeon).", "single points in HSE06, DD-PBE0, HISS, with the search for lower states, in our DFT code, 2 runs (168 to 169 atoms): 38 to 45 s each on one H100.", "HSE06 relaxation and single point, in our DFT code, 2 runs (168 to 169 atoms): 20 to 24 s each on one H100.", "r²SCAN force constants by finite differences, in our DFT code, 2 runs (168 to 169 atoms): 172 to 183 s each on 8 vCPUs (AMD EPYC).", "the molecule F₂ in each method, with its modes, in our DFT code (2 atoms): 292 s on 8 vCPUs (AMD EPYC).", "single points in r²SCAN, HSE06, DD-PBE0, HISS, with the search for lower states, in our DFT code (168 atoms): 120 s on one H100.", "single points in HSE06, with the search for lower states, in our DFT code (168 atoms): 36 s on one H100."]}